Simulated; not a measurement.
{"material": "amorphous Al₀.₇Nb₀.₃O₁.₈ on monolayer WS₂", "family": "amorphous insulators on monolayer channels", "design": {"channel": "WS2", "host": "Al", "guest": "Nb", "share": 0.3, "nitrogen": 0}, "what": "one periodic stack of amorphous Al₀.₇Nb₀.₃O₁.₈ and monolayer WS₂, with two interfaces", "formula": "Al31Nb13W12H8O83S24", "method": "A stack is periodic, with one perfect trigonal prismatic sheet of 12 formula units between the two faces of a film of the insulator. The film was melted and quenched alone by the learned potential PET-MAD, with every mass set to 25 u, and four hydrogens on each face, which extra anions balance (two H₂O in an oxide). Restraints kept it within 21 Å, the anions apart, and each hydrogen on an anion near its face. That potential, with D3's dispersion, laid the sheet on the film and set the stack's height. Then r²SCAN+rVV10 relaxed its atoms for up to about eight steps at Γ, and r²SCAN at one other k-point lined up the sheet and the film's middle by the potentials at their atoms. The insulator's edges are medians over 6 cells of the glass alone, which PET-MAD quenched and r²SCAN relaxed. They are from PBE0 with 1/ε∞ of exact exchange, in one snapshot of PET-MAD's zero-point and 300 K vibrations. The sheet is cut from the 2H crystal, as r²SCAN+rVV10 relaxes that. Its edges are the free sheet's in HSE06, each moved as spin–orbit coupling moves r²SCAN's. The code is our DFT code, but for the crystal, the spin–orbit shifts and the glass's ε∞, which are VASP's.", "check_against_measurements": {"summary": "This method failed its check, against 20 barriers for holes by photoemission on MoS₂ and WS₂ of one or more layers. A change of insulator was 1.31 eV off (root mean square), where 0.5 was allowed and predicting no change gives 1.28. The values were 1.0 eV off, and the worst, one each of TiO₂ and ZnO, 2.5 eV. Three changes of channel on silica were 0.95 eV off, against 0.57. Six conduction edges by internal photoemission were from 0.4 eV too low to 1.4 eV too high. These figures are from before hydrogen was tethered to the anions in the melt. The channel's gap, which the barrier for electrons subtracts, is unchecked, as are the density, the permittivity and the bonds.", "properties": {}}, "caveats": ["The barriers rest on the dipoles of the film's faces, which the potential and the assumed amount of hydrogen set, and the standard errors leave that out. The potential feels no long-range field, and nothing keeps a film unpolarised. So a stack's barriers are for the film's middle, between faces whose own can differ by 2 eV. An insulator that is grown on a sheet may meet it quite differently, and its screening of the sheet's gap isn't included.", "A stack has a gap if r²SCAN gives it over 0.3 eV at its one k-point. The others are averaged in, and the mean is unsound if they are the majority.", "By our own rule, a cell is partly crystallised if its cations' strongest Bragg peak is over half a perfect crystal's. Glassy ones have 0.15 to 0.4 of it, and some lie between.", "The hybrid's gaps of these glasses can miss those of real films by about 2 eV either way. Silica's is 9.9 eV against a measured 8.9 (Afanas'ev and Stesmans, 2000).", "The quick quench leaves defects in some films, such as molecules of water, or silicon with under four anions."], "against_photoemission": "This very pair wasn't compared. In the check's Al₂O₃ on monolayer WS₂, the barrier for holes is 0.32 eV above one group's measured value. This design may miss by another amount.", "this_stack": {"electron_barrier_ev": -0.029, "hole_barrier_ev": 3.933, "r2scan_gap_at_one_k_point_ev": 0.901}, "mean_of_all_stacks": {"electron_barrier_ev": 0.764, "hole_barrier_ev": 3.139, "percent_with_a_gap": 100.0}, "partly_crystallised": false, "strongest_bragg_peak_of_the_cations": 0.247, "closest_pair_across_without_hydrogen": {"atoms": "S–O", "angstrom": 2.92}, "hydrogens_on_no_anion": 0, "quench_ps": 14.4, "structure_from_learned_potential": {"lattice_angstrom": [[10.97, 0.0, 0.0], [-5.485, 9.5, 0.0], [0.0, 0.0, 26.579]], "sites_fractional": [["W", 0.1513, 0.6314, 0.0619], ["S", 0.8171, 0.2982, 0.0027], ["S", 0.8193, 0.299, 0.1203], ["W", 0.3178, 0.964, 0.0622], ["S", 0.985, 0.6318, 0.0031], ["S", 0.9854, 0.6316, 0.1207], ["W", 0.1518, 0.1309, 0.0618], ["S", 0.8167, 0.7975, 0.0034], ["S", 0.8182, 0.7991, 0.1208], ["W", 0.3171, 0.4631, 0.0624], ["S", 0.9847, 0.1303, 0.0028], ["S", 0.9849, 0.1324, 0.12], ["W", 0.4841, 0.7978, 0.0624], ["S", 0.1526, 0.4654, 0.0028], ["S", 0.1488, 0.4627, 0.1194], ["W", 0.4844, 0.2975, 0.0624], ["S", 0.1515, 0.9644, 0.0032], ["S", 0.1512, 0.9648, 0.1208], ["W", 0.6513, 0.6312, 0.0626], ["S", 0.3184, 0.298, 0.0034], ["S", 0.3169, 0.2972, 0.1211], ["W", 0.8174, 0.9645, 0.0618], ["S", 0.484, 0.6297, 0.0048], ["S", 0.4832, 0.6309, 0.1213], ["W", 0.6513, 0.1317, 0.062], ["S", 0.3189, 0.7977, 0.0033], ["S", 0.317, 0.7969, 0.121], ["W", 0.8179, 0.465, 0.0618], ["S", 0.4844, 0.1311, 0.0034], ["S", 0.4844, 0.1308, 0.121], ["W", 0.9846, 0.798, 0.062], ["S", 0.6505, 0.4652, 0.0036], ["S", 0.6515, 0.465, 0.121], ["W", 0.9839, 0.2976, 0.0609], ["S", 0.6505, 0.9642, 0.0036], ["S", 0.6514, 0.9651, 0.1208], ["Al", 0.5277, 0.362, 0.5675], ["Al", 0.2214, 0.0513, 0.3957], ["O", 0.6858, 0.9952, 0.649], ["O", 0.4077, 0.6655, 0.536], ["O", 0.3754, 0.0564, 0.4209], ["O", 0.3084, 0.1216, 0.248], ["O", 0.3822, 0.9442, 0.7312], ["O", 0.6552, 0.0941, 0.7612], ["Al", 0.5617, 0.8625, 0.8589], ["Al", 0.1225, 0.2689, 0.3515], ["Nb", 0.7772, 0.576, 0.7832], ["O", 0.692, 0.0651, 0.3662], ["O", 0.1897, 0.5906, 0.4595], ["Al", 0.2635, 0.2621, 0.5223], ["O", 0.4304, 0.0136, 0.3234], ["O", 0.3472, 0.9815, 0.518], ["O", 0.727, 0.9313, 0.8269], ["Nb", 0.0973, 0.091, 0.7023], ["O", 0.1195, 0.93, 0.5807], ["O", 0.7865, 0.8707, 0.3684], ["O", 0.4267, 0.8011, 0.8175], ["O", 0.6422, 0.5093, 0.5286], ["O", 0.3595, 0.5562, 0.6397], ["O", 0.9145, 0.2178, 0.8253], ["O", 0.4254, 0.458, 0.7137], ["O", 0.5706, 0.4457, 0.629], ["O", 0.9478, 0.9986, 0.6427], ["O", 0.2218, 0.8208, 0.2562], ["O", 0.9964, 0.5506, 0.2804], ["Al", 0.2662, 0.5319, 0.5028], ["O", 0.7839, 0.3811, 0.3631], ["O", 0.8808, 0.5771, 0.4415], ["O", 0.4825, 0.2386, 0.7442], ["O", 0.7725, 0.5865, 0.7147], ["Al", 0.7433, 0.8528, 0.4323], ["O", 0.0027, 0.0774, 0.3364], ["O", 0.0307, 0.0528, 0.8282], ["Al", 0.9746, 0.9032, 0.3495], ["O", 0.2905, 0.3117, 0.8033], ["Nb", 0.903, 0.8673, 0.5901], ["O", 0.435, 0.2642, 0.5024], ["Nb", 0.0616, 0.5351, 0.7611], ["O", 0.6689, 0.3297, 0.4566], ["Nb", 0.1104, 0.2764, 0.8218], ["O", 0.2748, 0.6394, 0.7296], ["O", 0.1213, 0.8866, 0.6779], ["Al", 0.4078, 0.8072, 0.7552], ["O", 0.3511, 0.3292, 0.5797], ["O", 0.6211, 0.0529, 0.8692], ["O", 0.1124, 0.7278, 0.7635], ["O", 0.3904, 0.7919, 0.3935], ["O", 0.9267, 0.3607, 0.458], ["O", 0.9638, 0.4899, 0.5391], ["Al", 0.8392, 0.3268, 0.6599], ["Al", 0.7451, 0.5696, 0.6485], ["O", 0.8995, 0.2706, 0.6101], ["O", 0.5264, 0.4751, 0.4178], ["Al", 0.1981, 0.8941, 0.736], ["O", 0.6138, 0.0974, 0.4449], ["O", 0.2497, 0.2204, 0.6667], ["O", 0.8713, 0.0394, 0.4422], ["Nb", 0.4857, 0.981, 0.3828], ["O", 0.087, 0.6277, 0.38], ["O", 0.5387, 0.772, 0.7188], ["O", 0.9366, 0.9144, 0.5211], ["Al", 0.0149, 0.5544, 0.4754], ["Al", 0.7411, 0.1018, 0.8152], ["O", 0.1716, 0.0933, 0.491], ["Al", 0.3856, 0.3947, 0.6454], ["Al", 0.3068, 0.6482, 0.5962], ["Nb", 0.509, 0.1393, 0.496], ["O", 0.1665, 0.9696, 0.3356], ["O", 0.0673, 0.2074, 0.7402], ["O", 0.6483, 0.1978, 0.6682], ["O", 0.5443, 0.7664, 0.9113], ["Nb", 0.5741, 0.8474, 0.535], ["O", 0.1399, 0.4638, 0.8051], ["Nb", 0.7219, 0.8772, 0.6863], ["Nb", 0.932, 0.569, 0.3403], ["O", 0.9496, 0.2511, 0.3734], ["O", 0.0539, 0.2253, 0.528], ["O", 0.196, 0.3423, 0.2933], ["O", 0.2437, 0.4515, 0.3862], ["O", 0.7183, 0.8443, 0.5664], ["O", 0.2642, 0.6164, 0.3154], ["O", 0.1662, 0.0268, 0.7568], ["Nb", 0.7941, 0.261, 0.4111], ["O", 0.9639, 0.4095, 0.7097], ["O", 0.0736, 0.7635, 0.4933], ["O", 0.8876, 0.4917, 0.7977], ["O", 0.7721, 0.7195, 0.4544], ["O", 0.9007, 0.7189, 0.3362], ["Al", 0.9505, 0.7623, 0.4513], ["Al", 0.8678, 0.917, 0.8048], ["O", 0.1815, 0.4838, 0.5626], ["Nb", 0.5617, 0.0595, 0.6119], ["Al", 0.3427, 0.3913, 0.4175], ["O", 0.1659, 0.701, 0.6084], ["O", 0.8584, 0.9376, 0.7373], ["O", 0.4579, 0.8406, 0.5992], ["Al", 0.1682, 0.9374, 0.5171], ["O", 0.2368, 0.2203, 0.3928], ["O", 0.8853, 0.6871, 0.5962], ["O", 0.6142, 0.0409, 0.5398], ["Al", 0.997, 0.0769, 0.4892], ["Al", 0.8533, 0.0585, 0.3682], ["O", 0.2184, 0.5742, 0.2122], ["O", 0.8458, 0.4803, 0.6364], ["O", 0.3845, 0.0129, 0.6302], ["Al", 0.4398, 0.359, 0.7658], ["Al", 0.9783, 0.5898, 0.5925], ["O", 0.8515, 0.7527, 0.8117], ["Al", 0.2424, 0.614, 0.3857], ["Al", 0.5394, 0.127, 0.7286], ["Al", 0.393, 0.5951, 0.7037], ["O", 0.3018, 0.4036, 0.4811], ["Al", 0.1834, 0.6522, 0.2622], ["Al", 0.2763, 0.9781, 0.2848], ["O", 0.5986, 0.8322, 0.4668], ["O", 0.5734, 0.2231, 0.5678], ["O", 0.5923, 0.479, 0.8017], ["Al", 0.0052, 0.3432, 0.5588], ["Al", 0.2059, 0.8793, 0.6248], ["O", 0.733, 0.7396, 0.6489], ["O", 0.1482, 0.3033, 0.8919], ["O", 0.0415, 0.9162, 0.4156], ["Nb", 0.6707, 0.5023, 0.4612], ["H", 0.2696, 0.5324, 0.306], ["H", 0.2068, 0.4835, 0.2202], ["H", 0.355, 0.1331, 0.2163], ["H", 0.2175, 0.2839, 0.2722], ["H", 0.4638, 0.6718, 0.9112], ["H", 0.553, 0.0836, 0.8728], ["H", 0.1046, 0.0421, 0.8103], ["H", 0.0711, 0.2771, 0.9149]]}, "structure_after_r2scan": {"lattice_angstrom": [[10.97, 0.0, 0.0], [-5.485, 9.5, 0.0], [0.0, 0.0, 26.579]], "sites_fractional": [["W", 0.0829, 0.5735, 0.0619], ["S", 0.7487, 0.2399, 0.0028], ["S", 0.7496, 0.24, 0.121], ["W", 0.2492, 0.9066, 0.0615], ["S", 0.9158, 0.5735, 0.003], ["S", 0.9166, 0.5733, 0.1211], ["W", 0.0824, 0.073, 0.062], ["S", 0.7494, 0.7395, 0.0031], ["S", 0.7491, 0.74, 0.1211], ["W", 0.2489, 0.4059, 0.0622], ["S", 0.9157, 0.0726, 0.0027], ["S", 0.9155, 0.0731, 0.1209], ["W", 0.4155, 0.7398, 0.0618], ["S", 0.0826, 0.4061, 0.0029], ["S", 0.0813, 0.4056, 0.1206], ["W", 0.416, 0.2401, 0.0621], ["S", 0.0819, 0.9064, 0.0028], ["S", 0.0831, 0.9065, 0.121], ["W", 0.5824, 0.5733, 0.0621], ["S", 0.2494, 0.2397, 0.0032], ["S", 0.249, 0.2395, 0.1213], ["W", 0.7489, 0.9062, 0.0618], ["S", 0.4149, 0.5718, 0.0033], ["S", 0.4153, 0.5733, 0.1212], ["W", 0.5825, 0.0734, 0.0621], ["S", 0.2493, 0.7398, 0.0025], ["S", 0.2494, 0.7409, 0.1204], ["W", 0.7494, 0.4068, 0.062], ["S", 0.4165, 0.0739, 0.0028], ["S", 0.4152, 0.0727, 0.121], ["W", 0.9158, 0.7399, 0.0621], ["S", 0.5826, 0.4069, 0.003], ["S", 0.5827, 0.4067, 0.1211], ["W", 0.9153, 0.2392, 0.0617], ["S", 0.5825, 0.9074, 0.0031], ["S", 0.5822, 0.9062, 0.121], ["Al", 0.5457, 0.38, 0.5661], ["Al", 0.2355, 0.0754, 0.4083], ["O", 0.7143, 0.0117, 0.6474], ["O", 0.4353, 0.6745, 0.54], ["O", 0.3997, 0.0824, 0.4257], ["O", 0.2845, 0.1367, 0.2603], ["O", 0.3988, 0.9526, 0.7319], ["O", 0.6682, 0.0911, 0.7596], ["Al", 0.5842, 0.8549, 0.8577], ["Al", 0.1408, 0.2862, 0.3533], ["Nb", 0.7984, 0.5865, 0.7783], ["O", 0.711, 0.0947, 0.3662], ["O", 0.2347, 0.628, 0.4606], ["Al", 0.2692, 0.2778, 0.522], ["O", 0.4464, 0.0528, 0.3249], ["O", 0.3767, 0.0001, 0.5229], ["O", 0.7455, 0.9309, 0.8219], ["Nb", 0.1197, 0.1006, 0.7011], ["O", 0.1451, 0.9473, 0.5792], ["O", 0.7949, 0.8919, 0.3684], ["O", 0.4479, 0.799, 0.8166], ["O", 0.667, 0.5355, 0.5316], ["O", 0.3697, 0.5609, 0.6386], ["O", 0.9299, 0.22, 0.8212], ["O", 0.4413, 0.4675, 0.7125], ["O", 0.5877, 0.4621, 0.6279], ["O", 0.9775, 0.0186, 0.6394], ["O", 0.2213, 0.8407, 0.266], ["O", 0.9993, 0.5697, 0.293], ["Al", 0.2975, 0.5533, 0.5021], ["O", 0.8061, 0.3976, 0.3769], ["O", 0.8982, 0.6111, 0.4462], ["O", 0.5066, 0.2513, 0.7425], ["O", 0.7922, 0.6092, 0.7104], ["Al", 0.7404, 0.8665, 0.4313], ["O", 0.0167, 0.0975, 0.3375], ["O", 0.0515, 0.0623, 0.8269], ["Al", 0.9876, 0.9263, 0.3554], ["O", 0.3066, 0.3167, 0.8009], ["Nb", 0.9289, 0.888, 0.5881], ["O", 0.4739, 0.2953, 0.5006], ["Nb", 0.077, 0.5398, 0.7542], ["O", 0.7141, 0.3523, 0.4682], ["Nb", 0.1267, 0.2843, 0.8198], ["O", 0.2936, 0.6535, 0.7273], ["O", 0.1406, 0.8982, 0.6762], ["Al", 0.4286, 0.8178, 0.7552], ["O", 0.3667, 0.3386, 0.5782], ["O", 0.6433, 0.0445, 0.8697], ["O", 0.1207, 0.7304, 0.7594], ["O", 0.4095, 0.8234, 0.3888], ["O", 0.9516, 0.3462, 0.4737], ["O", 0.0012, 0.5444, 0.5303], ["Al", 0.8633, 0.3421, 0.6505], ["Al", 0.7648, 0.5875, 0.6444], ["O", 0.9074, 0.2928, 0.5944], ["O", 0.5519, 0.4789, 0.4166], ["Al", 0.2139, 0.8998, 0.7346], ["O", 0.6344, 0.1138, 0.4466], ["O", 0.2738, 0.2288, 0.6659], ["O", 0.8679, 0.0558, 0.4439], ["Nb", 0.5061, 0.0132, 0.382], ["O", 0.0979, 0.632, 0.3935], ["O", 0.5564, 0.7808, 0.7165], ["O", 0.97, 0.9199, 0.5152], ["Al", 0.0689, 0.6245, 0.4699], ["Al", 0.7555, 0.0999, 0.814], ["O", 0.2107, 0.1137, 0.4861], ["Al", 0.402, 0.4039, 0.6442], ["Al", 0.3195, 0.6523, 0.5947], ["Nb", 0.5332, 0.1595, 0.4969], ["O", 0.1784, 0.9819, 0.3498], ["O", 0.0869, 0.2174, 0.7375], ["O", 0.6754, 0.2121, 0.667], ["O", 0.5804, 0.7525, 0.9061], ["Nb", 0.5955, 0.8645, 0.5355], ["O", 0.1525, 0.4678, 0.7987], ["Nb", 0.7388, 0.8892, 0.6856], ["Nb", 0.9401, 0.5861, 0.3537], ["O", 0.9741, 0.2728, 0.3796], ["O", 0.0791, 0.2251, 0.5223], ["O", 0.2071, 0.3639, 0.2955], ["O", 0.2763, 0.4817, 0.3878], ["O", 0.7581, 0.8791, 0.5599], ["O", 0.2663, 0.633, 0.3173], ["O", 0.1857, 0.0344, 0.7558], ["Nb", 0.8231, 0.2717, 0.4224], ["O", 0.9933, 0.4215, 0.6992], ["O", 0.1153, 0.8063, 0.4821], ["O", 0.8975, 0.4878, 0.7879], ["O", 0.7689, 0.7338, 0.4554], ["O", 0.9163, 0.7401, 0.349], ["Al", 0.9528, 0.7959, 0.4613], ["Al", 0.8915, 0.9241, 0.8019], ["O", 0.1926, 0.4918, 0.5567], ["Nb", 0.584, 0.0787, 0.6108], ["Al", 0.3698, 0.4135, 0.4171], ["O", 0.189, 0.7158, 0.6077], ["O", 0.8829, 0.9459, 0.7339], ["O", 0.483, 0.8583, 0.5975], ["Al", 0.2018, 0.9619, 0.5166], ["O", 0.2516, 0.242, 0.3951], ["O", 0.9121, 0.7095, 0.5953], ["O", 0.64, 0.06, 0.54], ["Al", 0.0193, 0.0791, 0.4787], ["Al", 0.8654, 0.0791, 0.3676], ["O", 0.1921, 0.5846, 0.2148], ["O", 0.8636, 0.4965, 0.6317], ["O", 0.408, 0.0269, 0.6328], ["Al", 0.4586, 0.3686, 0.764], ["Al", 0.0011, 0.6076, 0.5893], ["O", 0.8797, 0.7614, 0.8085], ["Al", 0.2682, 0.6396, 0.387], ["Al", 0.5593, 0.1357, 0.7277], ["Al", 0.408, 0.6036, 0.7022], ["O", 0.3314, 0.4242, 0.4809], ["Al", 0.1793, 0.6705, 0.2667], ["Al", 0.2773, 0.9987, 0.2941], ["O", 0.5944, 0.844, 0.4662], ["O", 0.5903, 0.2397, 0.5698], ["O", 0.6142, 0.4934, 0.7975], ["Al", 0.0125, 0.3566, 0.5403], ["Al", 0.2298, 0.8949, 0.6239], ["O", 0.7536, 0.7614, 0.643], ["O", 0.1661, 0.3256, 0.8884], ["O", 0.0371, 0.9573, 0.4239], ["Nb", 0.6894, 0.513, 0.4647], ["H", 0.2693, 0.5479, 0.3073], ["H", 0.1778, 0.492, 0.2208], ["H", 0.3098, 0.1456, 0.2254], ["H", 0.2281, 0.3081, 0.2725], ["H", 0.5029, 0.6586, 0.9102], ["H", 0.5896, 0.0821, 0.8846], ["H", 0.1274, 0.053, 0.8102], ["H", 0.1044, 0.3238, 0.9148]]}, "definitions": "The barrier for holes is the channel's valence edge less the insulator's, and that for electrons is the insulator's conduction edge less the channel's. By our own rule, the glass's valence edge passes over one filled level for every 20 anions, which in oxides usually puts it 0.2 to 0.7 eV under the highest, and with nitrogen can put it further. Its conduction edge passes over up to as many empty levels that are spread over fewer than ten atoms.", "run_times": ["r²SCAN and HSE06 on the channel in our DFT code, 2 runs (3 to 12 atoms): 22 to 28 s each on 16 vCPUs (AMD EPYC, Intel Xeon).", "melt, quench and vibrations of the glass with PET-MAD, 6 runs (112 atoms): 2,189 to 4,916 s each on 4 vCPUs (AMD EPYC).", "r²SCAN relaxation of the glass in our DFT code, 6 runs (112 atoms): 214 to 673 s each on 16 vCPUs (AMD EPYC, Intel Xeon).", "levels of the glass in our DFT code, once with HSE06 and twice with dielectric-dependent PBE0, 6 runs (112 atoms): 176 to 560 s each on 16 vCPUs (AMD EPYC, Intel Xeon).", "melt and quench of the film with PET-MAD, 16 runs (135 atoms): 810 to 2,739 s each on 4 vCPUs (AMD EPYC, Intel Xeon).", "relaxation of the sheet on the film with PET-MAD and D3, 16 runs (171 atoms): 274 to 690 s each on 4 vCPUs (AMD EPYC, Intel Xeon).", "r²SCAN+rVV10 relaxation of the stack in our DFT code, 16 runs (171 atoms): 51 to 318 s each on 16 vCPUs (AMD EPYC, Intel Xeon)."]}